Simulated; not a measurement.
{"formula": "Sc2Zn15Ga2", "space_group": "R-3m", "property": "relaxed structure and formation energy", "method": {"name": "r²SCAN", "program": "dft", "known_error": "On alloys and other crystals with few anions or none in our tests, it missed measured formation enthalpies by 0.05 eV per atom and volumes by 1.5% on average. Its competing phases and elements may have used any of our builds. Put on one zero, their energies agreed within 0.13 meV per atom in nine of ten, but about one magnetic run in fifty ended in another state."}, "notes": ["A learned potential took the relaxation's first steps, and DFT finished it. No distortion of lower symmetry was looked for, except any that an order of spins or orbitals brings, so the crystal may be unstable against one.", "The hull is built from a list of measured and predicted phases of these elements, in the same method. Most of those were relaxed by a learned potential and then loosely by DFT, which in a few left the potential's cell as it was.", "In our tests the cohesive energies of 22 transition metals missed by 0.4 eV per atom on average, and a compound carries its elements' errors in proportion.", "The states at the Fermi level are averaged over about 0.1 eV.", "A label such as Zn1 counts that element's sites, in the structure's order.", "The formation energy is relative to hcp Sc (ferromagnetic in r²SCAN, unlike the real metal; the moments lower that metal by about 40 meV per Sc atom), hcp Zn and α-Ga.", "Our list of phases has no other structure of this formula, so none was compared."], "values": {"formation_energy_eV_per_atom": -0.203, "energy_above_hull_meV_per_atom": 18, "cohesive_energy_eV_per_atom": 2.09, "band_gap_eV": 0.0, "states_at_fermi_level_per_eV_per_atom": 0.24, "unenhanced_sommerfeld_coefficient_mJ_per_K2_per_mol_of_atoms": 0.57, "density_g_per_cm3": 6.98, "volume_Å3_per_atom": 15.14, "magnetic_order": "none", "dimensions_of_bonding": 3, "is_polar": false, "nearest_neighbours_Å": {"Zn–Zn": 2.47, "Ga–Ga": 2.53, "Sc–Ga": 2.96}, "neighbours": {"Sc": "1 Ga at 2.96 Å and 18 Zn at 3.03 to 3.34 Å", "Zn1": "8 Zn (4 at 2.55 and 4 at 2.60 Å), 2 Ga at 2.69 Å and 2 Sc at 3.31 Å [icosahedron]", "Zn2": "8 Zn at 2.55 to 2.80 Å, 2 Sc at 3.03 Å and 2 Ga at 3.07 Å", "Zn3": "8 Zn at 2.47 to 2.65 Å, 1 Ga at 2.82 Å and 3 Sc (1 at 3.19, 1 at 3.31 and 1 at 3.34 Å) [distorted icosahedron]", "Ga": "1 Ga at 2.53 Å, 12 Zn (3 at 2.69, 3 at 2.82 and 6 at 3.07 Å) and 1 Sc at 2.96 Å"}, "lowest_mixture_of_other_formulas": [{"formula": "ScZn12", "space_group": "I4/mmm", "share_of_atoms": 0.833, "formation_energy_eV_per_atom": -0.163, "structure_is_from": "the Materials Project"}, {"formula": "Sc2ZnGa5", "space_group": "Pbam", "share_of_atoms": 0.165, "formation_energy_eV_per_atom": -0.519, "structure_is_from": "Alexandria"}, {"formula": "Ga", "share_of_atoms": 0.002}], "energy_above_that_mixture_meV_per_atom": 18}, "structure": {"cell": {"a": 8.845, "c": 12.741}, "sites": [["Sc", "6c", 0, 0, 0.3314], ["Zn", "9d", 0.5, 0, 0.5], ["Zn", "18f", 0.3165, 0, 0], ["Zn", "18h", 0.1606, 0.8394, 0.4911], ["Ga", "6c", 0, 0, 0.0992]], "relaxed_in": "r²SCAN", "before_relaxation": {"source": "a calculated one from the Alexandria database", "space_group": "R-3m", "cell": {"a": 8.991, "c": 12.875}, "sites": [["Sc", "6c", 0, 0, 0.333], ["Zn", "9d", 0.5, 0, 0.5], ["Zn", "18f", 0.3195, 0, 0], ["Zn", "18h", 0.1599, 0.8401, 0.4918], ["Ga", "6c", 0, 0, 0.0995]]}}, "notes_on_the_results": {"notes": ["No lower state came from starting with parallel or opposed spins.", "Its electrons could fill whole bands, but these overlap the next by at least 0.76 eV."]}, "run_times": {"relaxation_and_ground_state": ["The learned potential PET-MAD, first guess at the structure, which DFT may not use (19 atoms): 13 s on 4 vCPUs (Intel Xeon).", "r²SCAN single point, 3 runs (19 atoms): from 19 s (112 k-points, light settings) to 24 s (32 k-points, spin-polarised) on 4 vCPUs (Intel Xeon), summing to 66 s.", "r²SCAN single point, 9 runs: from 6 s (19 atoms, 112 k-points, spin-polarised, light settings) to 29 s (38 atoms, 56 k-points, spin-polarised, light settings) on 16 vCPUs, summing to 2.3 min.", "r²SCAN relaxation (19 atoms, 175 k-points, 5 steps): 9 s on 16 vCPUs (AMD EPYC).", "r²SCAN single point with band energies (19 atoms, 175 k-points, bands at 98 k-points): 13 s on 16 vCPUs (AMD EPYC).", "Together these used 48 vCPU-minutes."]}}